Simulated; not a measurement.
{"material": "amorphous SiO₂/largely crystalline HfO₂ with an oxide layer of 75% W and 25% Yb", "family": "dipole layers between amorphous silica and largely crystalline hafnia", "design": {"dopant": "W", "codopant": "Yb", "share": 25}, "added_cations_1e14_per_cm2": {"W": 5.44, "Yb": 1.81}, "method": "Learned potentials made this structure. NEP89 quenched the two films, and PET-MAD relaxed them, and then, with every mass set to 25 u, melted the middle of the stack at 5000 K, held it at 3200 K for 4.5 ps, cooled it to 1400 K in 9 ps and then to 100 K, and relaxed it. r²SCAN in VASP at 420 eV (PAW, Γ point, dipole correction) then relaxed it for up to 12 steps, towards 0.12 eV/Å. Atoms tagged 0 stayed where the potentials put them, and those tagged 2 moved as one body. A threshold shift is the vacuum step of a blank, which is the same stack with a layer of HfO₂, less this stack's. The learned potential is poor for open 4f shells, so it melted Lu in place of Yb, and only the DFT relaxation tells the two apart. There Yb is trivalent, with its 4f electrons held in the core, so their levels are left out of the gap. Our DFT code has no PAW file of Eu, Gd or Yb with 4f in the core, so VASP calculated these cells. The undoped ones are our DFT code's.", "check_against_measurements": "This method missed its check: for six elements, differences between mean shifts were 0.32 V off, where 0.25 was allowed and predicting no change gives 0.44. That supports a large change's direction, and not its size. The other quantities are unchecked. No measured shift was compared for W. No measured shift was compared for Yb.", "limits": "There is no silicon channel, gate metal or fixed charge, and the layer was put at the interface by hand. The potentials have no explicit long-range electrostatics. PET-MAD's energies favour large dipoles more than r²SCAN's do, so it probably exaggerates differences between layers. The slab's free faces can set its gap. The melt's height is fixed by an assumed volume for each oxide, which the added thickness mostly repeats.", "note": "This is one small glass. Its step scatters from glass to glass by 0.6 to 1.2 V, depending on the layer, so only the mean of many is a prediction. A state's shares are of its weight inside VASP's PAW spheres, and another division would give other shares.", "zero_of_the_shifts": "The blank only adds HfO₂ to HfO₂, which should shift nothing, yet its vacuum step lies 0.26 ± 0.05 V from that of the stack with no layer, for an unknown cause. So the zero of these shifts is unsure by about that much, and those from the blank were mostly more negative than the measured ones. This layer's mean shift is negative from the blank and positive from the stack with no layer, so the calculation doesn't show which way it moves a threshold.", "threshold_shift_of_all_cells_V": {"mean": -0.183, "standard_error": 0.09, "cells": 126, "mean_from_the_stack_with_no_layer": 0.083}, "r2SCAN": {"vacuum_step_hafnia_less_silica_eV": -0.348, "slab_gap_eV": 2.496, "highest_filled_state_shares": {"Si": 0.0, "O": 0.93, "Hf": 0.07, "W": 0.0, "Yb": 0.0}, "lowest_empty_state_shares": {"Si": 0.0, "O": 0.21, "Hf": 0.04, "W": 0.74, "Yb": 0.0}, "threshold_shift_V": -1.673, "largest_force_left_eV_per_angstrom": 0.23, "dopants": {"W": {"effective_coordination_number": 4.37, "oxygen_bond_angstrom": 1.828, "share_of_its_oxygens_on_Si": 0.3, "share_of_its_oxygens_on_Hf": 0.52}, "Yb": {"effective_coordination_number": 4.94, "oxygen_bond_angstrom": 2.166, "share_of_its_oxygens_on_Si": 0.0, "share_of_its_oxygens_on_Hf": 0.91}}, "Si_O_Si_bridges": 43, "oxygens_on_one_Si": 10, "O_O_bonds": 0}, "structure_from_the_learned_potentials": {"cell_angstrom": [10.5, 10.5, 30.0], "elements": "Si O O Si O O Si O O O O O O O O O O O Si Si O Si O O O O Si Si O O Si O O Si Si O Si O Si Si O O O O Si Si O O O O O O O Si Si O O O Si Si Si O O Si O O O Si O O O Si O Hf Hf O Hf O O O Hf O O Hf O O O O O O Hf Hf Hf O O O O Hf O Hf Hf O O Hf Hf O O Hf O Hf Hf O Hf O Hf O Hf O O O O O Hf O O Hf O O O Hf O O O O O O O O O O O Hf O Hf O O O O O W Yb O W O O O W O Yb O O O O O W O W O W O O O O", "tags": "11011001011100100110111101100100010001010000011110010010001101101000101011122212211221222112121122221112122112222112111122112212112121122122111211111111111111111111111111111", "positions_angstrom": [[3.024, 1.543, 13.376], [3.38, 6.733, 9.625], [6.627, 9.704, 5.255], [10.434, 2.288, 11.671], [1.251, 5.541, 13.599], [6.718, 4.893, 7.449], [4.509, 2.993, 8.162], [5.872, 2.956, 9.044], [7.6, 8.615, 7.547], [0.01, 0.744, 12.204], [5.731, 6.054, 10.545], [6.559, 9.204, 10.025], [5.556, 5.339, 5.112], [1.045, 4.351, 5.773], [4.182, 10.023, 9.824], [8.348, 3.036, 8.112], [1.243, 9.675, 5.386], [7.727, 4.597, 9.996], [0.157, 8.456, 14.169], [0.204, 8.68, 6.162], [4.545, 8.152, 11.547], [5.255, 9.478, 10.922], [2.608, 0.492, 12.225], [1.154, 9.001, 13.015], [4.457, 6.346, 7.231], [4.501, 9.514, 14.672], [4.322, 6.698, 10.922], [7.862, 9.688, 6.332], [9.864, 2.401, 6.075], [9.645, 7.477, 13.377], [4.021, 10.445, 8.272], [7.293, 3.114, 5.664], [2.915, 6.08, 5.139], [0.348, 2.282, 9.358], [3.371, 5.82, 8.294], [4.822, 3.277, 6.583], [7.117, 3.914, 8.693], [0.281, 0.815, 8.696], [1.555, 5.878, 6.028], [7.346, 6.019, 10.606], [3.652, 4.265, 8.712], [3.831, 10.454, 5.151], [1.917, 5.953, 7.609], [3.85, 1.557, 8.361], [6.113, 4.17, 6.11], [1.212, 10.172, 11.923], [8.013, 7.119, 9.653], [3.726, 5.193, 14.854], [5.64, 1.397, 15.844], [1.891, 1.73, 6.004], [5.171, 9.845, 7.29], [1.292, 2.506, 10.703], [8.015, 0.734, 6.821], [0.844, 2.901, 6.509], [8.434, 6.452, 13.551], [9.223, 9.119, 5.654], [2.683, 10.059, 7.436], [0.941, 3.118, 8.122], [0.101, 9.78, 9.13], [7.804, 8.638, 9.166], [2.395, 0.167, 5.949], [1.055, 7.709, 15.31], [7.218, 10.191, 14.729], [8.362, 2.306, 6.641], [1.104, 9.56, 10.413], [4.749, 7.971, 5.233], [0.517, 7.113, 5.771], [4.431, 6.442, 5.617], [9.086, 9.503, 9.619], [0.293, 8.938, 7.77], [9.495, 2.429, 10.327], [5.069, 9.499, 5.691], [7.811, 1.805, 17.424], [7.78, 5.686, 16.242], [8.706, 0.19, 16.058], [3.554, 9.077, 23.069], [4.672, 7.329, 23.357], [6.037, 0.326, 24.83], [10.008, 7.351, 21.219], [3.553, 5.582, 23.069], [4.67, 0.328, 23.355], [9.445, 5.356, 19.354], [8.317, 9.758, 17.732], [7.335, 9.071, 24.458], [3.554, 2.08, 23.067], [7.397, 7.666, 20.084], [8.805, 5.575, 23.069], [6.081, 2.072, 22.871], [8.479, 0.322, 24.88], [6.67, 3.878, 15.523], [0.808, 8.892, 20.812], [2.087, 9.076, 24.462], [0.556, 5.613, 20.682], [3.23, 3.83, 24.881], [2.222, 2.802, 17.56], [5.204, 1.824, 18.888], [8.479, 3.82, 24.879], [4.669, 3.83, 23.355], [8.484, 7.324, 24.886], [7.332, 2.071, 24.456], [3.513, 7.456, 19.683], [7.135, 4.215, 17.953], [10.088, 9.317, 19.312], [2.084, 2.078, 24.457], [3.685, 3.56, 19.328], [0.788, 3.828, 24.831], [8.806, 9.071, 23.068], [8.914, 0.455, 19.331], [4.836, 3.501, 20.979], [9.923, 7.323, 23.361], [9.919, 3.823, 23.356], [0.835, 9.067, 22.878], [7.334, 5.572, 24.458], [10.38, 0.41, 21.176], [6.173, 1.948, 20.76], [3.236, 7.33, 24.888], [0.894, 2.268, 20.751], [3.896, 5.588, 18.983], [0.132, 0.886, 16.788], [4.926, 8.984, 19.093], [6.083, 9.07, 22.874], [6.042, 7.324, 24.831], [3.853, 0.211, 19.248], [2.686, 1.716, 20.003], [6.038, 3.826, 24.829], [2.084, 5.578, 24.461], [7.369, 0.103, 20.514], [0.831, 2.072, 22.873], [6.263, 6.545, 17.047], [8.895, 3.613, 18.679], [6.082, 5.573, 22.873], [4.644, 3.7, 17.331], [0.832, 5.572, 22.875], [10.183, 3.812, 21.299], [4.616, 1.718, 13.54], [3.23, 0.329, 24.88], [8.804, 2.071, 23.065], [9.86, 9.597, 14.935], [0.793, 7.323, 24.836], [0.788, 0.328, 24.831], [9.507, 6.776, 16.828], [6.17, 8.896, 20.748], [4.738, 7.486, 21.23], [9.92, 0.322, 23.356], [2.54, 3.076, 13.044], [10.111, 3.265, 12.886], [7.898, 2.552, 20.052], [7.846, 6.106, 12.11], [8.995, 5.091, 14.316], [5.596, 0.18, 14.14], [4.351, 5.875, 16.887], [3.604, 5.736, 12.029], [1.804, 1.445, 16.543], [8.813, 1.961, 14.854], [0.932, 2.996, 15.251], [1.5, 5.228, 16.668], [6.226, 2.813, 16.877], [2.477, 9.354, 19.836], [8.982, 7.54, 18.849], [0.744, 6.98, 18.803], [2.848, 0.258, 17.387], [2.43, 1.062, 14.807], [5.715, 10.285, 12.266], [4.853, 0.314, 21.146], [9.786, 3.424, 14.818], [7.329, 6.839, 14.629], [2.793, 4.863, 13.41], [9.336, 4.0, 16.554], [1.084, 6.846, 16.984], [2.834, 7.434, 17.373], [10.245, 2.068, 19.088], [2.036, 7.093, 20.958], [1.901, 4.131, 20.143]]}, "structure_after_r2SCAN": {"cell_angstrom": [10.5, 10.5, 30.0], "elements": "Si O O Si O O Si O O O O O O O O O O O Si Si O Si O O O O Si Si O O Si O O Si Si O Si O Si Si O O O O Si Si O O O O O O O Si Si O O O Si Si Si O O Si O O O Si O O O Si O Hf Hf O Hf O O O Hf O O Hf O O O O O O Hf Hf Hf O O O O Hf O Hf Hf O O Hf Hf O O Hf O Hf Hf O Hf O Hf O Hf O O O O O Hf O O Hf O O O Hf O O O O O O O O O O O Hf O Hf O O O O O W Yb O W O O O W O Yb O O O O O W O W O W O O O O", "tags": "11011001011100100110111101100100010001010000011110010010001101101000101011122212211221222112121122221112122112222112111122112212112121122122111211111111111111111111111111111", "positions_angstrom": [[3.034, 1.509, 13.33], [3.344, 6.703, 9.643], [6.627, 9.704, 5.255], [10.442, 2.27, 11.665], [1.286, 5.575, 13.459], [6.718, 4.893, 7.449], [4.509, 2.993, 8.162], [5.874, 2.952, 9.032], [7.6, 8.615, 7.547], [0.003, 0.727, 12.197], [5.767, 6.153, 10.39], [6.529, 9.072, 10.005], [5.556, 5.339, 5.112], [1.045, 4.351, 5.773], [4.192, 10.007, 9.811], [8.348, 3.036, 8.112], [1.243, 9.675, 5.386], [7.72, 4.585, 10.0], [0.098, 8.393, 14.165], [0.204, 8.68, 6.162], [4.494, 8.121, 11.55], [5.245, 9.418, 10.907], [2.581, 0.439, 12.209], [1.112, 8.958, 13.029], [4.457, 6.346, 7.231], [4.454, 9.418, 14.595], [4.342, 6.666, 10.903], [7.862, 9.688, 6.332], [9.864, 2.401, 6.075], [9.599, 7.421, 13.348], [4.021, 10.445, 8.272], [7.293, 3.114, 5.664], [2.915, 6.08, 5.139], [0.373, 2.27, 9.362], [3.371, 5.82, 8.294], [4.822, 3.277, 6.583], [7.117, 3.914, 8.693], [0.31, 0.808, 8.688], [1.555, 5.878, 6.028], [7.373, 6.033, 10.568], [3.652, 4.265, 8.712], [3.831, 10.454, 5.151], [1.917, 5.953, 7.609], [3.85, 1.557, 8.361], [6.113, 4.17, 6.11], [1.182, 10.128, 11.933], [8.144, 7.101, 9.644], [3.687, 5.183, 14.878], [5.516, 1.319, 15.734], [1.891, 1.73, 6.004], [5.171, 9.845, 7.29], [1.316, 2.477, 10.705], [8.015, 0.734, 6.821], [0.844, 2.901, 6.509], [8.389, 6.401, 13.538], [9.223, 9.119, 5.654], [2.683, 10.059, 7.436], [0.941, 3.118, 8.122], [0.086, 9.78, 9.13], [7.818, 8.608, 9.162], [2.395, 0.167, 5.949], [0.949, 7.615, 15.317], [7.182, 10.107, 14.686], [8.362, 2.306, 6.641], [1.062, 9.518, 10.419], [4.749, 7.971, 5.233], [0.517, 7.113, 5.771], [4.431, 6.442, 5.617], [9.051, 9.556, 9.586], [0.293, 8.938, 7.77], [9.514, 2.424, 10.313], [5.069, 9.499, 5.691], [7.68, 1.765, 17.266], [7.713, 5.589, 16.195], [8.633, 0.127, 16.037], [3.252, 8.808, 23.01], [4.37, 7.059, 23.299], [5.735, 0.056, 24.772], [9.746, 7.058, 21.147], [3.251, 5.313, 23.011], [4.367, 0.058, 23.297], [9.298, 5.081, 19.291], [8.162, 9.749, 17.692], [7.033, 8.802, 24.4], [3.252, 1.81, 23.009], [7.132, 7.43, 20.08], [8.503, 5.305, 23.011], [5.779, 1.802, 22.813], [8.177, 0.052, 24.822], [6.569, 3.836, 15.409], [0.56, 8.613, 20.784], [1.784, 8.806, 24.404], [0.36, 5.336, 20.673], [2.928, 3.56, 24.823], [2.127, 2.67, 17.572], [4.906, 1.609, 18.888], [8.177, 3.551, 24.821], [4.367, 3.561, 23.297], [8.182, 7.054, 24.828], [7.03, 1.802, 24.398], [3.216, 7.227, 19.671], [6.99, 4.088, 17.904], [9.797, 9.005, 19.322], [1.782, 1.809, 24.399], [3.463, 3.34, 19.291], [0.486, 3.559, 24.773], [8.504, 8.802, 23.01], [8.701, 0.186, 19.412], [4.568, 3.248, 20.96], [9.621, 7.054, 23.302], [9.617, 3.554, 23.298], [0.533, 8.797, 22.82], [7.032, 5.303, 24.4], [10.105, 0.151, 21.133], [5.897, 1.687, 20.717], [2.934, 7.061, 24.83], [0.658, 2.018, 20.724], [3.67, 5.368, 18.968], [0.05, 0.794, 16.72], [4.643, 8.734, 19.073], [5.78, 8.8, 22.816], [5.74, 7.054, 24.773], [3.595, -0.027, 19.231], [2.424, 1.465, 19.963], [5.736, 3.557, 24.771], [1.782, 5.309, 24.403], [7.075, -0.138, 20.501], [0.529, 1.802, 22.815], [6.239, 6.432, 17.073], [8.686, 3.338, 18.66], [5.78, 5.304, 22.815], [4.515, 3.577, 17.28], [0.53, 5.303, 22.817], [9.922, 3.544, 21.237], [4.629, 1.659, 13.409], [2.928, 0.06, 24.822], [8.502, 1.801, 23.007], [9.783, 9.528, 14.915], [0.49, 7.053, 24.778], [0.486, 0.058, 24.772], [9.387, 6.659, 16.856], [5.883, 8.648, 20.712], [4.46, 7.242, 21.189], [9.618, 0.053, 23.298], [2.541, 3.048, 13.03], [10.11, 3.258, 12.86], [7.618, 2.286, 19.967], [7.76, 6.096, 12.104], [8.954, 5.031, 14.28], [5.563, 0.104, 14.095], [4.3, 5.776, 16.947], [3.762, 5.625, 12.021], [1.738, 1.331, 16.498], [8.775, 1.866, 14.773], [0.884, 2.89, 15.23], [1.311, 5.081, 16.586], [6.107, 2.76, 16.76], [2.195, 9.124, 19.789], [8.756, 7.189, 18.948], [0.638, 6.744, 18.822], [2.709, 0.07, 17.331], [2.47, 1.041, 14.777], [5.749, 10.224, 12.217], [4.57, 0.062, 21.107], [9.735, 3.348, 14.794], [7.29, 6.772, 14.634], [2.82, 4.837, 13.386], [9.212, 3.886, 16.52], [0.946, 6.707, 16.979], [2.718, 7.265, 17.377], [10.007, 1.789, 19.068], [1.786, 6.863, 20.999], [1.68, 3.863, 20.141]]}, "run_times": ["melt and quench of 2 cells with the learned potential PET-MAD, 64 runs (173 atoms): 2,274 to 6,916 s each on 4 vCPUs (AMD EPYC, Intel Xeon).", "r²SCAN relaxation in VASP, 128 runs (173 atoms): 1,358 to 14,206 s each on 16 vCPUs (AMD EPYC, Intel Xeon).", "HSE06 single point in VASP, 4 runs (173 atoms): 2,264 to 3,886 s each on 16 vCPUs (AMD EPYC, Intel Xeon)."]}